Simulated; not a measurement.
{"formula": "ScCl3", "space_group": "R-3", "property": "spin–orbit splittings at the band edges", "method": {"name": "r²SCAN with spin–orbit coupling", "program": "dft", "known_error": "In our tests on 11 semiconductors with no atom heavier than tellurium, r²SCAN's split-off energies were typically 5% under the measured ones (in Carrier and Wei, arXiv:cond-mat/0403409), while its gaps are usually too narrow, and its spin splittings have had only one test against measurement (Sakano et al., arXiv:1205.3005)."}, "notes": ["The bands, and so the gap, were made self-consistent with spin–orbit coupling, with no atom moved.", "The crystal has an inversion, which with time reversal keeps every level twofold, so no band's spins are split.", "Coordinates of k are in the reciprocal axes of the conventional cell.", "The remaining notes are on the crystal's structure and ground state.", "The gap of a halide in r²SCAN+rVV10 is typically 25 to 35% too narrow, by our tests."], "caution": "Some of these results are doubtful; see the notes after them.", "values": {"r²SCAN_gap_without_the_coupling_eV": 4.1, "r²SCAN_gap_with_the_coupling_eV": 4.08, "valence_top_at": "Γ", "conduction_bottom_at": "near k = (0.51, −0.03, 0.17)", "valence_spin_splitting_meV": 0, "valence_spin_splitting_coefficient_α_eV_Å": 0, "conduction_spin_splitting_meV": 0, "conduction_spin_splitting_coefficient_α_eV_Å": 0}, "structure": {"cell": {"a": 6.346, "c": 17.579}, "sites": [["Sc", "6c", 0, 0, 0.1665], ["Cl", "18f", -0.0005, 0.3555, 0.5803]], "relaxed_in": "r²SCAN+rVV10", "starting_structure": "a measured one from the Crystallography Open Database"}, "ground_state": {"method": "r²SCAN+rVV10", "program": "dft", "energy_above_hull_meV_per_atom": 0, "magnetic_order": "none"}, "notes_on_the_results": {"notes": ["Without the coupling, the valence edge at Γ has three levels within 161 meV. With it, the second pair of levels there lies 134 meV lower than the first, and the third 242 meV lower. The closest fit to one threefold level has a split-off energy of 135 meV. That doesn't count as a value, since without the coupling another level lies only 120 meV beyond them, and may be among those pairs.", "Without the coupling, the conduction edge isn't a threefold level that lies clear of the other bands, so it gets no split-off energy."]}, "run_times": {"this_property": ["r²SCAN single point, 2 runs (8 atoms): 5 s (4×4×4 k-mesh) and 7 s (6×6×6 k-mesh) on 4 vCPUs (AMD EPYC).", "r²SCAN single point with band energies, 3 runs (8 atoms, 4×4×4 k-mesh): from 6 s (bands at 15 k-points) to 11 s (bands at 72 k-points) on 4 vCPUs (AMD EPYC), summing to 27 s.", "r²SCAN+SOC single point with band energies (8 atoms, 4×4×4 k-mesh, with a search for the band edges over many further k-points): 5 s on 16 vCPUs (Intel Xeon).", "Together these used 3.9 vCPU-minutes."]}}